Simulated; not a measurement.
{"formula": "Be3Fe4Si3O12Se", "space_group": "P2", "property": "refractive index and optical absorption", "method": {"name": "r²SCAN+U by independent particles, moved to HSE06's gap, without excitons, local fields, phonons or spin–orbit coupling", "program": "dft", "known_error": "We have no test on magnets, and in our tests on 54 other crystals with direct gaps over 1.2 eV, it missed the refractive index measured below the gap by 3% on average."}, "notes": ["In a magnet one shift for all transitions is crude, and those within an ion's own shell, which colour many such crystals, are missing.", "The onsets share the error of HSE06's gap. In our tests on 44 magnetic insulators of 3d metals, HSE06 missed the measured gap, mostly an edge of absorption, by 0.7 eV on average, and was usually too wide.", "Coordinates of k are in the reciprocal axes of the conventional cell.", "The remaining notes are on the crystal's structure and ground state.", "In our tests on oxides, the gap in r²SCAN with a U missed measured ones by 0.5 eV on average, and was about as often too wide as too narrow.", "r²SCAN+U can choose the wrong magnetic order, or give one to a crystal that really has none.", "With a U, an order of the d orbitals can distort a crystal far more than it really does."], "values": {"refractive_index_at_long_wavelengths": 1.77, "electronic_permittivity": 3.14, "refractive_index_at_589_nm": 1.81, "refractive_index_at_589_nm_by_polarisation": {"at 23° from a": 1.79, "along b": 1.81, "at 24° from c": 1.81}, "birefringence_at_long_wavelengths": 0.016, "birefringence_at_589_nm": 0.019, "abbe_number": 32, "onset_of_direct_absorption_at_1_per_μm_eV": 3.79, "onset_above_band_gap_eV": 0.1, "onset_of_direct_absorption_at_10_per_μm_eV": 4.21, "direct_absorption_at_589_nm_per_μm": 0, "efficiency_of_an_ideal_solar_cell_0.5_μm_thick_by_direct_absorption_percent": 0.3}, "structure": {"cell": {"a": 8.254, "b": 8.272, "c": 8.267, "beta": 90.92}, "sites": [["Be", "1a", 0, 0, 0], ["Be", "1a", 0, 0.4995, 0], ["Be", "2e", 0.2501, 0.2511, 0.5014], ["Be", "2e", 0.4969, 0.7502, 0.7497], ["Fe", "2e", 0.1727, 0.93, 0.327], ["Fe", "2e", 0.1746, 0.5782, 0.6779], ["Fe", "2e", 0.3262, 0.0783, 0.8217], ["Fe", "2e", 0.3264, 0.4297, 0.1727], ["Si", "1d", 0.5, 0.4986, 0.5], ["Si", "1d", 0.5, 0.9987, 0.5], ["Si", "2e", 0.0035, 0.2506, 0.75], ["Si", "2e", 0.25, 0.7514, 0.9983], ["O", "2e", 0.0838, 0.3904, 0.1436], ["O", "2e", 0.0847, 0.1073, 0.8598], ["O", "2e", 0.1349, 0.1665, 0.3648], ["O", "2e", 0.1389, 0.6096, 0.9165], ["O", "2e", 0.1434, 0.891, 0.0855], ["O", "2e", 0.1472, 0.3348, 0.6462], ["O", "2e", 0.3526, 0.8352, 0.8541], ["O", "2e", 0.3575, 0.3902, 0.4145], ["O", "2e", 0.3606, 0.1089, 0.5832], ["O", "2e", 0.3651, 0.6663, 0.1355], ["O", "2e", 0.4157, 0.6063, 0.6404], ["O", "2e", 0.4157, 0.8899, 0.3574], ["Se", "1b", 0, 0.7529, 0.5], ["Se", "1c", 0.5, 0.2532, 0]], "relaxed_in": "r²SCAN+U (U = 2.5 eV on Fe)", "starting_structure": "a measured one from the Crystallography Open Database"}, "ground_state": {"method": "r²SCAN+U", "program": "dft", "energy_above_hull_meV_per_atom": 0, "magnetic_order": "antiferromagnetic"}, "notes_on_the_results": {"notes": ["Every transition is moved up by 0.71 eV, which makes the least direct gap 3.73 eV, as in HSE06. The band gap in HSE06 is 3.69 eV, and without phonons nothing is absorbed between the two.", "The transition across r²SCAN+U's least direct gap, at the zone-boundary point k = (0, 0.5, 0.5), is weak: its Kane energy 2|p|²/m is 0.01 eV, as a mean over polarisations. The first transition at that point whose mean Kane energy is 1 eV or more lies 2.70 eV higher.", "Some polarisation reaches 1 per μm at 3.77 eV, and at 3.87 eV all of them do, a spread of 0.10 eV. The first polarisation lies along b and the last at 14° from c, 90° apart. In between, the strongest absorption falls back to 1.2 per μm, at 3.86 eV.", "Up to 11 eV, the mean ε₂, smoothed by 0.1 eV, has 5 peaks, of which the lowest in energy and the most prominent are 0.72 at 4.3 eV, 1.4 at 5.7 eV, 2.3 at 6.6 eV and 3.1 at 9.5 eV.", "The remaining notes are on the crystal's structure and ground state.", "The crystal's structure is within 0.1 Å of space group Ccc2.", "The crystal's relaxation began in space group P-43n with 46 atoms in the primitive cell, and didn't keep that symmetry."]}, "run_times": {"this_property": ["HSE06 single point with band energies (46 atoms, 12 k-points, bands at 6 k-points, spin-polarised): 2.4 min on 32 vCPUs (AMD EPYC).", "r²SCAN+U single point with independent-particle optics (46 atoms, 90 k-points, 336 bands, k·p interpolation between the k-points, spin-polarised): 7.6 min on 16 vCPUs (AMD EPYC).", "r²SCAN+U single point with independent-particle optics (46 atoms, 90 k-points, 1 k-point for the optics, 109 empty bands, spin-polarised): 9.2 min on 16 vCPUs (AMD EPYC).", "Together these used 5.8 vCPU-hours."]}}